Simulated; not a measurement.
{"formula": "CsGeVF6", "space_group": "P1", "property": "effective masses", "method": {"name": "r²SCAN+U without spin–orbit coupling or phonons, as the bare bands' conductivity masses, averaged over each edge's carriers at 300 K", "program": "The DFT code and BoltzTraP2 26.3.1"}, "notes": ["A carrier's mass is the harmonic mean over directions.", "The distance to the next band is the least at one k-point, among the states within 0.1 eV of the edge.", "A density-of-states mass is that of one band with both spins which would hold as many carriers.", "The moments are held in their order, which a real crystal may have lost at 300 K. Another order, even of nearly the same energy, can halve or double a heavy mass.", "Values are capped at 50 mₑ. A heavier mass is only rough, and the interpolation's noise can make it far too light.", "These masses can depend strongly on the U, and with the same U two codes differed by a quarter in one of our tests. Real carriers in such a crystal may hop as small polarons, which are left out.", "Coordinates of k are in the reciprocal axes of the conventional cell.", "The remaining notes are on the crystal's structure and ground state.", "In our tests on five chlorides and bromides, the gap in r²SCAN with a U was up to 1.5 eV too narrow. We have tested no fluoride, whose gap may be several eV too narrow.", "r²SCAN+U can choose the wrong magnetic order, or give one to a crystal that really has none."], "caution": "Some of these results are doubtful; see the notes after them.", "structure": {"cell": {"a": 5.711, "b": 5.831, "c": 5.658, "alpha": 88.91, "beta": 89.66, "gamma": 63.67}, "sites": [["Cs", "1a", 0, 0, 0], ["Ge", "1a", 0.3347, 0.3593, 0.4641], ["V", "1a", 0.6655, 0.6329, 0.4296], ["F", "1a", 0.022, 0.5284, 0.2721], ["F", "1a", 0.3152, 0.6854, 0.5692], ["F", "1a", 0.5182, 0.9203, 0.2261], ["F", "1a", 0.5023, 0.4469, 0.2078], ["F", "1a", 0.7703, 0.7648, 0.6725], ["F", "1a", 0.8011, 0.2961, 0.5559]], "relaxed_in": "r²SCAN+U (U = 1 eV on V)", "starting_structure": "a calculated one from the Alexandria database"}, "values": {"electron_mass_mₑ": "over 50", "electron_masses_by_direction_mₑ": {"at 2° from b": 40, "at 2° from the normal to the bc plane": "over 50", "along c": "over 50"}, "electron_density_of_states_mass_mₑ": 23, "effective_density_of_conduction_states_at_300_K_per_cm3": 2.7e+21, "conduction_bottom_at": "zone-boundary point k = (0, 0, 0.5)", "distance_to_the_next_conduction_band_of_its_spin_eV": 1.37, "distance_to_the_conduction_bottom_of_the_other_spin_eV": 1.2, "hole_mass_mₑ": 23, "hole_masses_by_direction_mₑ": {"at 4° from a": 8.8, "at 4° from the normal to the ac plane": "over 50", "along c": "over 50"}, "hole_density_of_states_mass_mₑ": 16, "effective_density_of_valence_states_at_300_K_per_cm3": 1.6e+21, "valence_top_at": "zone-boundary point k = (0.5, 0.5, 0.5)", "distance_to_the_next_valence_band_of_its_spin_eV": 0.13, "distance_to_the_valence_top_of_the_other_spin_eV": 1.83}, "ground_state": {"method": "r²SCAN+U", "program": "dft", "energy_above_hull_meV_per_atom": 103, "magnetic_order": "ferromagnetic", "kind_of_order_is_decided_in_this_method": false}, "notes_on_the_results": {"notes": ["Electrons, whose edge lies at the zone-boundary point k = (0, 0, 0.5): 40.2 mₑ at 2° from b, 880 at 2° from the normal to the bc plane and 1800 along c, with a harmonic mean of 110. Their density-of-states mass, that of one band with both spins which would hold as many carriers as all their valleys do, is 22.6 mₑ. At the edge's own wavevector, the next band of its spin lies 1.70 eV higher. Among the states within 0.1 eV of the edge, that vertical distance falls to about 1.37 eV. The other spin's edge lies about 1.20 eV higher.", "Holes, whose edge lies at the zone-boundary point k = (0.5, 0.5, 0.5): 8.80 mₑ at 4° from a, 59 at 4° from the normal to the ac plane and 1100 along c, with a harmonic mean of 22.8. Their density-of-states mass, that of one band with both spins which would hold as many carriers as all their valleys do, is 15.8 mₑ. At the edge's own wavevector, the next band of its spin lies 0.21 eV lower. Among the states within 0.1 eV of the edge, that vertical distance falls to about 0.13 eV. The other spin's edge lies about 1.83 eV lower.", "The gap of these bands, 2.06 eV, is well under HSE06's, 3.77, but HSE06 can overstate the gaps of such compounds, so either may be the nearer.", "The remaining notes are on the crystal's structure and ground state.", "The crystal's relaxation moved far from the starting structure.", "The magnetic order is undecided, since the lowest states are too close to rank with confidence."], "on_the_method": {"known_error": "We have no test on magnets or on bands as narrow as its electrons' and holes', whose masses depend strongly on the functional and the U, and whose real carriers often hop as small polarons."}}, "run_times": {"this_property": ["r²SCAN+U single point with band energies, 5 runs (9 atoms, 240 k-points, spin-polarised): from 27 s (bands at 2 k-points) to 64 s (bands at 320 k-points) on 16 vCPUs (Intel Xeon), summing to 3.9 min.", "BoltzTraP2, band interpolation and Boltzmann transport (9 atoms, 3 bands, 433 irreducible k-points): 4 s on 4 vCPUs (AMD EPYC).", "Together these used 62 vCPU-minutes."]}}